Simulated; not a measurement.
{"formula": "Cu2HgGeS4", "space_group": "Pmn2_1", "property": "Seebeck coefficient against doping and temperature", "of": {"carriers": "electrons"}, "method": {"name": "Boltzmann equation at a constant relaxation time, on HSE06's bands with spin–orbit coupling, as our own script fitted them to its levels and r²SCAN's", "program": "The DFT code and BoltzTraP2 26.3.1", "known_error": "In our tests on 16 doped crystals with gaps under 1 eV in r²SCAN, it missed 66 measured coefficients by 20 μV/K in the median, and nine in ten by under 70."}, "notes": ["BoltzTraP2 interpolated the bands from 120 k-points that symmetry leaves distinct, and misses further points near the edges by about 1 meV.", "Each mass is that of one parabolic band with as many electrons and the same conductivity or Seebeck coefficient.", "The values without an axis are for grains of all orientations side by side.", "While one sign of carrier conducts, the coefficient depends on how the relaxation time changes with energy, and not on its length. The second set of values has scattering in proportion to the density of states, which in doped crystals missed measurements by more, nearly always falling short, and sometimes had the wrong sign.", "The highest power factor is sought among the dopings of 10¹⁷ to 10²¹ per cm³ that give the coefficient the carriers' own sign, and leave the Fermi level within 0.5 eV of the gap.", "Doping only moves the Fermi level in the static crystal's bands, which is crude at 10²¹ per cm³. Phonon drag and polarons are left out, and whether the crystal can be so doped or so heated isn't calculated.", "The remaining notes are on the crystal's structure and ground state.", "The ground state's two gaps alone don't show whether spin–orbit coupling has inverted the bands.", "r²SCAN puts Cu's and Ag's filled d levels too high, so such a compound's gap is typically 0.6 to 1.1 eV too narrow, and can close."], "caution": "Some of these results are doubtful; see the notes after them.", "values": {"net_doping_per_cm3": [1e+18, 1e+19, 1e+20, 1e+21], "seebeck_coefficient_microvolt_per_K": {"300 K": [-257, -97, -27, null], "600 K": [-350, -168, -55, null], "900 K": [-408, -219, -83, null]}, "seebeck_coefficient_with_scattering_by_density_of_states_microvolt_per_K": {"300 K": [-205, -59, -5, null], "600 K": [-291, -114, -14, null], "900 K": [-343, -157, -26, null]}, "seebeck_coefficient_by_axis_microvolt_per_K": {"a": {"300 K": [-259, -99, -29, null], "600 K": [-352, -170, -58, null], "900 K": [-411, -223, -88, null]}, "b": {"300 K": [-257, -96, -26, null], "600 K": [-348, -166, -52, null], "900 K": [-405, -216, -79, null]}, "c": {"300 K": [-256, -97, -26, null], "600 K": [-349, -167, -54, null], "900 K": [-406, -218, -80, null]}}, "conductivity_over_relaxation_time_1e18_per_ohm_m_s": {"300 K": [0.17, 1.6, 11, null], "600 K": [0.15, 1.5, 11, null], "900 K": [0.14, 1.3, 10, null]}, "conductivity_over_relaxation_time_by_axis_1e18_per_ohm_m_s": {"a": {"300 K": [0.17, 1.6, 12, null], "600 K": [0.16, 1.5, 12, null], "900 K": [0.15, 1.4, 11, null]}, "b": {"300 K": [0.15, 1.4, 9.2, null], "600 K": [0.14, 1.3, 8.9, null], "900 K": [0.12, 1.2, 8.6, null]}, "c": {"300 K": [0.18, 1.7, 11, null], "600 K": [0.17, 1.6, 11, null], "900 K": [0.15, 1.4, 11, null]}}, "undoped_seebeck_coefficient_microvolt_per_K": {"900 K": -479}, "undoped_seebeck_coefficient_with_scattering_by_density_of_states_microvolt_per_K": {"900 K": -651}, "undoped_seebeck_coefficient_by_axis_microvolt_per_K": {"a": {"900 K": -455}, "b": {"900 K": -475}, "c": {"900 K": -508}}, "undoped_conductivity_over_relaxation_time_1e18_per_ohm_m_s": {"900 K": 0.0041}, "undoped_conductivity_over_relaxation_time_by_axis_1e18_per_ohm_m_s": {"a": {"900 K": 0.0044}, "b": {"900 K": 0.0037}, "c": {"900 K": 0.0044}}, "undoped_carriers_of_each_sign_per_cm3": {"900 K": 2.5e+16}, "fermi_level_above_the_conduction_band_bottom_eV": {"300 K": [-0.01, 0.1, 0.39, null], "600 K": [-0.08, 0.07, 0.38, null], "900 K": [-0.17, 0.03, 0.36, null]}, "conductivity_mass_in_electron_masses": {"300 K": [0.17, 0.18, 0.26, null], "600 K": [0.18, 0.19, 0.27, null], "900 K": [0.2, 0.21, 0.28, null]}, "seebeck_mass_in_electron_masses": {"300 K": [0.16, 0.16, 0.19, null], "600 K": [0.16, 0.17, 0.2, null], "900 K": [0.17, 0.18, 0.21, null]}, "highest_power_factor_over_relaxation_time_1e10_W_per_m_K2_s": {"300 K": 1.5, "600 K": 4.2, "900 K": 7.6}, "doping_at_that_power_factor_per_cm3": {"300 K": 5e+18, "600 K": 2e+19, "900 K": 3e+19}, "seebeck_coefficient_at_that_power_factor_microvolt_per_K": {"300 K": -138, "600 K": -135, "900 K": -135}, "gap_of_these_bands_eV": 1.18}, "structure": {"cell": {"a": 7.704, "b": 6.544, "c": 6.316}, "sites": [["Cu", "4b", 0.2495, 0.1698, 0], ["Hg", "2a", 0, 0.3448, 0.4947], ["Ge", "2a", 0, 0.6776, 0.0033], ["S", "2a", 0, 0.3432, 0.091], ["S", "2a", 0, 0.7088, 0.6479], ["S", "4b", 0.2297, 0.8446, 0.1382]], "relaxed_in": "r²SCAN", "starting_structure": "a calculated one from the Materials Project"}, "ground_state": {"method": "r²SCAN", "program": "dft", "energy_above_hull_meV_per_atom": 1, "magnetic_order": "none"}, "notes_on_the_results": {"notes": ["The bands are r²SCAN's, corrected by a fit to HSE06's own levels at 38 k-points. Near the edges the fit misses a point that is left out of it by about 5 meV, on average.", "The bands have a gap of 1.18 eV, against a gap of 0.34 eV in r²SCAN with spin–orbit coupling.", "Within 0.3 eV of their bottom, the conduction bands have minima at Γ (one valley).", "The undoped values hang on the gap, and the coefficient above all on the assumption that electrons and holes have the same relaxation time. At 900 K they hold only for a perfect crystal, since a real one's defects can outnumber so few carriers. At 300 and 600 K the gap is too wide for the sums to give them.", "A null Seebeck coefficient at one doping is where the Fermi level would lie over 0.5 eV beyond the gap, which wasn't calculated."]}, "run_times": {"this_property": ["r²SCAN+SOC single point with band energies, 6 runs (16 atoms, 72 k-points): from 32 s (bands at 8 k-points) to 92 s (bands at 78 k-points) on 16 vCPUs (AMD EPYC), summing to 5.1 min.", "Gaussian-process model of a hybrid's correction to the bands, 3 runs: 1 to 2 s each on 4 vCPUs (Intel Xeon), summing to 4 s.", "HSE06+SOC single point with band energies, 5 runs (16 atoms, 3×3×3 k-mesh, bands at 6 k-points, light settings): 1.9 to 3.6 min each on 32 vCPUs (AMD EPYC), summing to 15 min.", "BoltzTraP2, band interpolation and Boltzmann transport (16 atoms, 18 bands, 120 irreducible k-points): 8 s on 4 vCPUs (Intel Xeon).", "BoltzTraP2, band interpolation and search for valleys (16 atoms, 18 bands, 120 irreducible k-points): 5 s on 4 vCPUs (Intel Xeon).", "Together these used 9.3 vCPU-hours."]}}